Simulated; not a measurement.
{"material": "amorphous Ge₂₉Sb₂₈S₄₃", "family": "infrared chalcogenide glasses", "design": {"base": "S", "second": "Ge", "second_percent": 29, "third": "Sb", "third_percent": 28, "fourth": null, "fourth_percent": 0}, "nominal_atomic_percent": {"Ge": 29.0, "S": 43.0, "Sb": 28.0}, "method": "One cell of this glass, which learned potentials quenched from the melt and DFT then relaxed. One cell's values scatter about the glass's. The melts were cooled under a load, which was chosen to bring six trial glasses near their measured densities. So fast a quench leaves more disorder than a real glass has, and the composition may really crystallise or unmix. VASP then calculated the cells in r²SCAN+rVV10 at one k-point, without spin. A cell counts as relaxed if no force is over 0.15 eV/Å. A learned potential proposes how the ions follow a strain or a field, and directions in which it slides are pinned. That can leave one cell's modulus a fifth too high. The moduli are Voigt's averages, an upper bound. Neighbours are counted within 0.4 Å of the sum of their covalent radii but not across four-membered rings, and their means are over the atoms. The mean bond length averages each kind of bond's median. The formation energy is from the elements' crystals and molecules, whose runs had their own cutoff and k-meshes, with no correction. The electrons' responses are plain r²SCAN's. The spectrum is of independent electrons on a finer mesh, with the empty bands raised by HSE06's shift. Tauc's line is fitted where α is 100,000 to 400,000 per cm. The index is at 1550 nm, from that spectrum alone. The index leaves out the defects' absorption, below the Tauc gap or under 0.25 eV in r²SCAN. A nearly gapless cell's index can be a fifth from the others'.", "check_against_measurements": {"summary": "Against measurements on chalcogenide films and glasses, this method's mean error, and its root-mean-square error in a change, were: density 3% low and 4% (32 cases, and 1 with no value); Young's modulus 14% low and 20% (32 cases); index 7% high and 11% (18 cases); dielectric constant κ 4% high and 24% (8 cases, and 2 with no value); Tauc gap 22% low and 29% (27 cases). Over amorphous materials of all sorts, they were 1% high and 2% for 50 bond lengths, and 1% high and 13% for 53 coordination numbers. Between like materials the Tauc gap did no better than predicting no change. There were too few cases to judge dielectric constant κ. No formation energy or thermal conductivity was compared.", "properties": {"density": {"bar": "met", "least_change_taken_as_resolved": "10%"}, "Young's modulus": {"bar": "missed, with an error in a change of 20%, against a bar of 13% and 44% for predicting no change", "least_change_taken_as_resolved": "22%"}, "refractive index": {"bar": "missed, with an error in a change of 11%, against a bar of 3.5% and 22% for predicting no change", "least_change_taken_as_resolved": "13%"}, "mean bond length": {"bar": "missed, with an error in a change of 2.7% among films, against a bar of 2% and 22% for predicting no change", "least_change_taken_as_resolved": "4%"}, "mean coordination number": {"bar": "missed, with an error in a change of 13% (15% among films), against a bar of 10% and 69% for predicting no change", "least_change_taken_as_resolved": "17%"}}, "failed": {"Tauc gap, between like materials": "an error in a change of 29%, against a bar of 9% and 24% for predicting no change"}}, "atoms_in_the_cell": {"Ge": 29, "S": 43, "Sb": 28}, "density_g_per_cm3": 4.355, "youngs_modulus_gpa": 31.838, "mean_coordination": 2.9, "mean_bond_length_angstrom": 2.493, "formation_energy_ev_per_atom": -0.117, "refractive_index": 3.823, "tauc_gap_ev": 0.674, "bulk_modulus_gpa": 25.42, "shear_modulus_gpa": 12.329, "hse06_gap_between_levels_at_gamma_ev": 1.0, "failures": ["It gave no response to a field. Its ε∞ was very uneven or far too large, as a level in the gap can make it, and is left out."], "structure_from_the_learned_potential": {"cubic_cell_side_angstrom": 13.738, "positions_angstrom": {"Ge": [[5.362, 12.72, 8.198], [9.692, 1.699, 4.048], [1.223, 8.867, 10.671], [9.272, 7.739, 9.391], [7.228, 5.966, 6.06], [7.429, 7.117, 2.743], [12.237, 11.787, 2.743], [7.479, 3.262, 2.057], [4.461, 12.724, 12.186], [11.687, 10.512, 12.063], [7.716, 10.054, 11.513], [11.645, 3.888, 6.298], [4.592, 12.573, 4.158], [13.637, 13.068, 0.085], [3.281, 5.678, 8.974], [4.587, 1.565, 0.501], [13.156, 11.624, 8.701], [9.022, 13.382, 12.075], [9.741, 7.883, 0.116], [11.328, 8.303, 10.764], [12.757, 3.612, 13.273], [11.423, 10.704, 5.971], [8.0, 10.996, 9.152], [3.701, 9.09, 12.906], [10.338, 2.833, 13.71], [5.536, 4.829, 1.313], [3.224, 13.616, 7.34], [9.812, 9.369, 3.331], [3.928, 5.265, 13.048]], "S": [[9.782, 3.465, 2.164], [7.6, 7.882, 10.929], [0.783, 2.381, 0.091], [7.308, 1.953, 3.91], [8.606, 5.96, 4.202], [0.653, 11.051, 10.537], [6.2, 7.94, 6.42], [10.965, 8.053, 1.941], [5.915, 10.604, 8.278], [1.51, 8.652, 12.923], [5.586, 13.619, 10.231], [12.682, 0.236, 2.295], [10.633, 12.225, 10.888], [10.617, 8.647, 5.226], [3.806, 0.626, 5.259], [2.086, 12.603, 0.802], [1.267, 12.459, 7.102], [2.466, 8.936, 7.067], [11.251, 5.756, 7.46], [12.779, 10.901, 0.801], [10.003, 2.938, 10.541], [7.865, 6.723, 0.54], [11.02, 6.778, 12.456], [4.357, 9.729, 1.158], [5.295, 6.531, 2.902], [10.04, 11.602, 3.132], [13.152, 5.484, 0.729], [4.71, 7.246, 12.124], [1.907, 6.872, 2.943], [4.306, 10.526, 11.319], [9.536, 9.999, 13.096], [3.105, 10.974, 4.214], [7.606, 9.305, 3.008], [13.311, 10.91, 4.433], [7.056, 1.532, 0.487], [9.092, 9.457, 7.977], [9.636, 2.904, 6.064], [10.258, 0.555, 0.012], [4.31, 3.094, 2.217], [13.326, 7.412, 10.153], [4.981, 13.218, 2.045], [12.754, 9.575, 7.577], [6.611, 11.977, 4.883]], "Sb": [[4.024, 7.794, 5.26], [13.362, 1.403, 10.04], [1.279, 3.448, 4.098], [8.728, 4.373, 12.124], [2.388, 1.862, 10.913], [1.126, 0.585, 3.608], [3.071, 2.347, 8.19], [0.417, 7.397, 6.87], [8.039, 1.275, 10.173], [7.02, 0.181, 6.483], [6.949, 12.009, 13.229], [13.296, 0.171, 5.992], [8.877, 5.353, 8.173], [5.444, 4.052, 5.461], [1.644, 4.682, 1.464], [13.475, 7.36, 4.009], [12.449, 4.579, 3.879], [3.518, 8.298, 9.313], [5.917, 2.739, 7.937], [5.832, 3.469, 11.836], [9.247, 13.167, 8.208], [5.833, 5.103, 9.501], [12.697, 4.146, 10.64], [2.957, 5.335, 6.321], [1.894, 4.675, 11.04], [2.091, 10.439, 1.948], [7.462, 13.335, 2.151], [0.011, 2.614, 7.445]]}}, "structure_relaxed_by_dft": {"cubic_cell_side_angstrom": 13.801, "positions_angstrom": {"Ge": [[5.324, 12.745, 8.314], [9.77, 1.726, 4.121], [1.295, 8.906, 10.717], [9.494, 7.907, 9.392], [7.255, 6.067, 6.054], [7.452, 7.157, 2.683], [12.289, 11.741, 2.876], [7.511, 3.254, 2.074], [4.411, 12.822, 12.272], [11.925, 10.744, 12.096], [7.977, 10.162, 11.54], [11.726, 3.893, 6.356], [4.622, 12.648, 4.201], [13.624, 12.895, 0.139], [3.218, 5.667, 9.053], [4.543, 1.538, 0.566], [13.19, 11.586, 8.709], [9.081, 13.443, 12.067], [9.839, 7.989, 0.111], [11.498, 8.494, 10.822], [12.715, 3.523, 13.333], [11.482, 10.672, 6.067], [8.099, 11.11, 9.176], [3.725, 9.211, 12.965], [10.33, 2.751, 13.757], [5.544, 4.812, 1.294], [3.201, 13.679, 7.382], [9.842, 9.361, 3.412], [4.15, 5.424, 13.007]], "S": [[9.827, 3.434, 2.114], [7.783, 8.014, 10.918], [0.579, 2.156, 0.048], [7.372, 1.859, 3.883], [8.609, 5.968, 4.162], [0.646, 11.076, 10.555], [6.172, 8.021, 6.336], [10.98, 8.051, 2.011], [5.977, 10.651, 8.431], [1.542, 8.699, 12.977], [5.41, 13.788, 10.295], [12.65, 0.123, 2.329], [10.664, 12.326, 10.852], [10.729, 8.588, 5.263], [3.757, 0.632, 5.272], [2.053, 12.577, 0.857], [1.233, 12.553, 7.126], [2.47, 8.908, 7.086], [11.308, 5.798, 7.485], [12.853, 10.755, 1.01], [9.962, 2.911, 10.35], [7.934, 6.815, 0.485], [11.173, 6.957, 12.509], [4.419, 9.814, 1.162], [5.304, 6.585, 2.818], [10.082, 11.597, 3.253], [13.1, 5.358, 0.797], [4.84, 7.459, 12.11], [1.96, 6.663, 2.896], [4.235, 10.674, 11.365], [9.674, 10.137, 13.202], [3.132, 11.039, 4.256], [7.635, 9.338, 3.054], [13.431, 10.991, 4.582], [7.039, 1.551, 0.444], [9.174, 9.594, 7.939], [9.642, 2.98, 6.104], [10.243, 0.471, 0.038], [4.283, 3.131, 2.252], [13.454, 7.455, 10.216], [4.991, 13.246, 2.059], [12.826, 9.5, 7.644], [6.606, 12.03, 4.979]], "Sb": [[3.975, 7.744, 5.219], [13.45, 1.46, 10.157], [1.15, 3.423, 4.003], [8.882, 4.362, 12.069], [2.411, 1.946, 11.048], [1.002, 0.555, 3.631], [3.138, 2.379, 8.29], [0.449, 7.364, 6.929], [8.033, 1.282, 10.209], [6.922, 0.215, 6.589], [6.95, 12.075, 13.139], [13.296, 0.207, 6.063], [8.932, 5.536, 8.193], [5.483, 4.102, 5.494], [1.582, 4.535, 1.361], [13.648, 7.371, 3.978], [12.411, 4.677, 3.898], [3.588, 8.289, 9.352], [6.005, 2.853, 7.976], [5.952, 3.58, 11.859], [9.213, 13.337, 8.196], [5.851, 5.224, 9.524], [12.787, 4.223, 10.752], [2.952, 5.251, 6.367], [1.865, 4.764, 11.23], [2.146, 10.42, 2.019], [7.477, 13.377, 2.035], [0.064, 2.632, 7.513]]}}, "run_times": ["melt and quench on a learned NEP in LAMMPS, and an anneal on PET-MAD-S 1.6, 6 runs (100 atoms): 987 to 1,430 s each on 4 vCPUs (AMD EPYC).", "r²SCAN+rVV10 relaxation in VASP, 6 runs (100 atoms): 341 to 1,023 s each on 16 vCPUs (AMD EPYC, Intel Xeon).", "r²SCAN response to a field in VASP, with no result: 81 s on 16 vCPUs (Intel Xeon).", "r²SCAN+rVV10 elastic constants in VASP, 6 runs (100 atoms): 966 to 1,294 s each on 16 vCPUs (AMD EPYC, Intel Xeon).", "HSE06 levels in VASP, 4 runs (100 atoms): 162 to 192 s each on 16 vCPUs (AMD EPYC).", "r²SCAN optical spectrum in VASP, 4 runs (100 atoms): 422 to 1,132 s each on 16 vCPUs (AMD EPYC, Intel Xeon).", "r²SCAN response to a field in VASP, 3 runs (100 atoms): 2,100 to 3,566 s each on 16 vCPUs (AMD EPYC).", "r²SCAN+rVV10 force constants in VASP, 3 runs (100 atoms): 623 to 1,648 s each on 16 vCPUs (AMD EPYC)."]}